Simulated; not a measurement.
{"formula": "LaMg2Ni9", "space_group": "R-3m", "property": "surface energy and work function", "of": {"face": "(0 0 0 1)", "termination": "half a plane of Ni, with Mg at 0.51 Å beneath it as cut"}, "method": {"name": "r²SCAN on a slab", "program": "dft", "known_error": "In our r²SCAN tests on four faces of Fe and Ni, work functions were 0.25 to 1.0 eV too low, and Fe's mean surface energy matched measurement; other magnets' are untested."}, "notes": ["The slab was started in the crystal's magnetic order, and no other was tried at the face.", "The surface stress is rough: in our test on one face of a metal, it went from 0.8 to 1.9 N/m with the mesh and the thickness.", "The moments are sizes, for each element's outermost atoms, however deep those lie. Each is within a sphere whose radius is about 0.4 of its atom's shortest bond, so a change in that bond at the face changes the value by that alone.", "The cut leaves half of one plane on each side, and a face that ends in a whole plane can have very different values.", "The cut breaks 43.9 Mg–Ni (2.79 to 2.85 Å), 14.6 Mg–Mg (2.99 Å) and 14.6 Ni–Ni (2.38 Å) bonds per nm², for the two new faces together.", "The slab is bare and stoichiometric. A learned potential (PET-OMat) chose its cut and starting positions, from which r²SCAN relaxed it. A reconstruction may have been missed, and no other thickness was tried."], "caution": "The crystal's structure or ground state is in some doubt; see the notes after the results.", "values": {"surface_energy_J_per_m2": 1.89, "work_function_eV": 3.53, "tensile_surface_stress_averaged_over_directions_N_per_m": 1.2, "outer_atoms_move_out_from_slab_middle_A": {"Ni": -0.09}, "moment_within_spheres_of_topmost_atoms_μB": {"Ni": 0.65}, "their_moment_within_spheres_in_the_crystal_μB": {"Ni": 0.33}}, "structure": {"cell": {"a": 4.866, "c": 23.522}, "sites": [["La", "3a", 0, 0, 0], ["Mg", "6c", 0, 0, 0.1451], ["Ni", "3b", 0, 0, 0.5], ["Ni", "6c", 0, 0, 0.3337], ["Ni", "18h", 0.1652, 0.8348, 0.248]], "relaxed_in": "r²SCAN", "starting_structure": "a measured one from the Crystallography Open Database", "slab": {"atoms": 48, "thickness_A": 15.7, "surface_cell": {"a": 4.87, "b": 8.43, "gamma": 90.0}}}, "ground_state": {"method": "r²SCAN", "program": "dft", "energy_above_hull_meV_per_atom": 8, "magnetic_order": "ferromagnetic"}, "notes_on_the_results": {"notes": ["Another cut of this face gives 1.89 J/m², as the mean of its two sides.", "The remaining notes are on the crystal's structure and ground state.", "DFT often gives a metal weak moments that the real one lacks, so this one's may not be real."]}, "run_times": {"this_property": ["The learned potential PET-OMat, first guess at the structure, which DFT may not use (12 atoms): 11 s on 4 vCPUs (AMD EPYC).", "The learned potential PET-OMat, screening and relaxations of candidate slabs, 4 runs (at most 96 atoms): from 51 s (1 face) to 3.2 min (12 faces) on 16 vCPUs, summing to 6.3 min.", "r²SCAN relaxation in a fixed cell, 5 runs (spin-polarised, cell with vacuum): from 52 s (24 atoms, 64 k-points, 4 steps) to 9.6 min (72 atoms, 24 k-points, 6 steps) on 16 vCPUs (Intel Xeon), summing to 23 min.", "r²SCAN single point, 8 runs (spin-polarised): from 79 s (24 atoms, 144 k-points, cell with vacuum) to 13 min (72 atoms, 48 k-points, cell with vacuum) on 16 vCPUs, summing to 42 min.", "r²SCAN single point, 2 runs (12 atoms, spin-polarised): 3.6 min (1,344 k-points) and 4.2 min (1,296 k-points) on 4 vCPUs.", "Together these used 20 vCPU-hours.", "These runs were for 5 cuts of its faces together."]}}